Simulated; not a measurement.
{"material": "amorphous SiO₂/largely crystalline HfO₂ with an oxide layer of 50% Ca and 50% Sm", "family": "dipole layers between amorphous silica and largely crystalline hafnia", "design": {"dopant": "Sm", "codopant": "Ca", "share": 50}, "added_cations_1e14_per_cm2": {"Ca": 3.63, "Sm": 3.63}, "method": "Learned potentials made this structure. NEP89 quenched the two films, and PET-MAD relaxed them, and then, with every mass set to 25 u, melted the middle of the stack at 5000 K, held it at 3200 K for 4.5 ps, cooled it to 1400 K in 9 ps and then to 100 K, and relaxed it. r²SCAN in our DFT code at 500 eV (PAW, Γ point, dipole correction) then relaxed it for up to 12 steps, towards 0.12 eV/Å. Atoms tagged 0 stayed where the potentials put them, and those tagged 2 moved as one body. The undoped stacks' and crystalline oxides' values were calculated beforehand in our DFT code, with the same PAW files. A threshold shift is the vacuum step of a blank, which is the same stack with a layer of HfO₂, less this stack's. The learned potential is poor for open 4f shells, so it melted Y in place of Sm, and only the DFT relaxation tells the two apart. There Sm is trivalent, with its 4f electrons held in the core, so their levels are left out of the gap.", "check_against_measurements": "This method missed its check: for six elements, differences between mean shifts were 0.32 V off, where 0.25 was allowed and predicting no change gives 0.44. That supports a large change's direction, and not its size. The other quantities are unchecked. No measured shift was compared for Ca. No measured shift was compared for Sm.", "limits": "There is no silicon channel, gate metal or fixed charge, and the layer was put at the interface by hand. The potentials have no explicit long-range electrostatics. PET-MAD's energies favour large dipoles more than r²SCAN's do, so it probably exaggerates differences between layers. The slab's free faces can set its gap. The melt's height is fixed by an assumed volume for each oxide, which the added thickness mostly repeats.", "note": "This is one small glass. Its step scatters from glass to glass by 0.6 to 1.2 V, depending on the layer, so only the mean of many is a prediction. A state's shares are as our DFT code divides it among the atoms, and another division would give other shares.", "caution": "Some of these results are doubtful; see the notes after them.", "zero_of_the_shifts": "The blank only adds HfO₂ to HfO₂, which should shift nothing, yet its vacuum step lies 0.26 ± 0.05 V from that of the stack with no layer, for an unknown cause. So the zero of these shifts is unsure by about that much, and those from the blank were mostly more negative than the measured ones.", "threshold_shift_of_all_cells_V": {"mean": -0.645, "standard_error": 0.078, "cells": 128, "mean_from_the_stack_with_no_layer": -0.38}, "r2SCAN": {"vacuum_step_hafnia_less_silica_eV": -0.727, "slab_gap_eV": 4.47, "highest_filled_state_shares": {"O": 0.94, "Si": 0.0, "Hf": 0.06, "Sm": 0.0, "Ca": 0.0}, "lowest_empty_state_shares": {"O": 0.4, "Si": 0.0, "Hf": 0.59, "Sm": 0.0, "Ca": 0.0}, "threshold_shift_V": -0.861, "largest_force_left_eV_per_angstrom": 0.188, "dopants": {"Ca": {"effective_coordination_number": 4.5, "oxygen_bond_angstrom": 2.317, "share_of_its_oxygens_on_Si": 0.53, "share_of_its_oxygens_on_Hf": 0.47}, "Sm": {"effective_coordination_number": 5.76, "oxygen_bond_angstrom": 2.352, "share_of_its_oxygens_on_Si": 0.4, "share_of_its_oxygens_on_Hf": 0.65}}, "Si_O_Si_bridges": 43, "oxygens_on_one_Si": 10, "O_O_bonds": 0}, "structure_from_the_learned_potentials": {"cell_angstrom": [10.5, 10.5, 29.0], "elements": "O Si O O Si O O O O O O O Si Si O O Si Si O O Si O O O O O O Si Si O Si Si O Si Si Si O Si O O O Si Si O O O O O Si Si O O Si Si O O O O O O Si O O O O Si O O O O Si O O O O Hf O O Hf O O O O O O O Hf O O O O O O Hf O O O O Hf O O O Hf Hf O O Hf Hf O O O O O O O O Hf O Hf O Hf Hf O Hf O Hf O Hf O Hf Hf O Hf O O Hf O Hf Hf O O Hf O Hf Sm Ca Ca O O O O Sm O O Sm Sm O O O O Ca Ca", "tags": "111010100010011100000100100111111011000101011111000100100001010010110010122222112211112221212122112212111122211111121222122221212111212122211211111111111111111111", "positions_angstrom": [[2.944, 5.39, 10.56], [0.804, 7.575, 13.572], [4.917, 3.769, 10.332], [10.174, 3.996, 5.296], [5.67, 3.7, 11.809], [6.128, 1.006, 5.774], [5.492, 1.317, 10.157], [4.032, 7.667, 8.397], [0.287, 7.834, 7.612], [8.171, 8.088, 7.962], [6.268, 10.429, 12.154], [9.475, 1.37, 5.687], [5.433, 10.312, 6.668], [3.457, 4.123, 9.659], [9.605, 9.257, 9.94], [8.845, 0.559, 11.856], [9.619, 8.668, 8.362], [2.504, 10.096, 6.93], [2.319, 4.42, 5.674], [2.261, 8.677, 6.128], [0.765, 8.012, 6.068], [7.073, 6.904, 10.117], [1.303, 0.606, 6.557], [10.314, 9.224, 5.457], [0.37, 8.95, 12.906], [5.412, 8.695, 6.351], [7.575, 3.194, 5.598], [2.781, 6.695, 11.564], [4.96, 0.164, 11.187], [6.32, 5.182, 12.033], [7.534, 6.229, 11.561], [7.382, 1.055, 12.551], [10.391, 3.963, 9.762], [4.936, 7.294, 7.093], [8.322, 7.196, 14.267], [0.828, 2.818, 10.415], [6.409, 2.52, 7.9], [6.594, 1.3, 8.962], [6.242, 6.45, 7.54], [2.393, 2.879, 9.887], [8.523, 5.543, 8.52], [9.354, 0.376, 10.27], [10.264, 0.127, 6.341], [8.087, 1.085, 9.512], [5.55, 4.251, 16.201], [3.747, 0.516, 12.176], [7.528, 7.327, 12.808], [9.944, 6.771, 14.113], [9.132, 2.937, 6.004], [0.816, 5.0, 5.928], [6.099, 10.469, 8.151], [2.452, 7.918, 10.501], [6.217, 2.586, 6.275], [9.75, 4.507, 8.394], [1.396, 6.458, 12.482], [9.269, 3.171, 7.609], [0.504, 5.069, 7.526], [4.152, 6.164, 6.217], [0.719, 6.55, 5.364], [4.564, 9.389, 10.29], [3.755, 4.588, 6.447], [1.807, 7.861, 14.811], [2.544, 9.824, 8.522], [3.454, 4.271, 8.011], [0.18, 1.325, 10.147], [7.463, 6.754, 8.533], [4.589, 3.557, 12.997], [6.877, 2.562, 12.082], [3.888, 0.28, 6.527], [4.923, 3.544, 5.949], [3.367, 8.72, 9.437], [9.679, 10.195, 7.804], [3.764, 0.693, 20.045], [2.626, 2.45, 21.684], [10.401, 2.442, 21.878], [4.03, 7.692, 22.174], [2.659, 0.694, 23.635], [7.91, 0.694, 23.635], [1.003, 2.331, 15.72], [5.021, 7.668, 15.628], [10.394, 5.939, 21.883], [7.904, 4.193, 23.65], [4.162, 2.609, 17.922], [6.737, 3.934, 19.113], [6.125, 6.336, 18.513], [1.412, 2.89, 17.677], [9.277, 4.189, 22.174], [2.654, 4.191, 23.644], [0.22, 0.687, 23.694], [10.057, 3.63, 15.325], [2.618, 5.936, 21.687], [2.98, 2.652, 15.167], [7.868, 5.937, 21.689], [7.869, 5.864, 19.427], [7.877, 2.453, 21.688], [10.401, 9.437, 21.875], [9.127, 0.609, 20.054], [3.437, 7.698, 20.03], [1.368, 2.442, 23.266], [7.907, 7.69, 23.639], [3.934, 4.286, 19.956], [5.466, 7.697, 23.704], [4.803, 7.76, 17.552], [10.29, 0.455, 18.27], [0.729, 9.183, 18.68], [9.14, 4.242, 20.095], [4.03, 4.193, 22.174], [6.619, 2.445, 23.271], [5.147, 9.441, 21.882], [3.633, 5.97, 17.863], [0.998, 1.374, 13.938], [8.858, 5.293, 17.76], [6.21, 9.072, 18.038], [6.826, 1.979, 16.461], [9.254, 2.471, 18.11], [0.216, 7.69, 23.699], [7.822, 2.304, 19.596], [5.47, 0.693, 23.696], [9.282, 7.688, 22.171], [5.463, 4.193, 23.703], [7.593, 9.587, 19.45], [4.036, 0.695, 22.17], [2.655, 7.69, 23.641], [6.614, 5.942, 23.274], [5.152, 2.446, 21.881], [2.704, 2.431, 19.462], [5.144, 5.945, 21.888], [2.546, 9.608, 19.526], [2.625, 9.44, 21.686], [2.523, 5.85, 19.597], [0.01, 4.192, 18.523], [7.82, 0.911, 14.092], [1.367, 9.437, 23.266], [0.941, 6.042, 18.395], [7.877, 9.44, 21.687], [5.069, 4.532, 18.165], [0.213, 4.189, 23.7], [9.287, 0.689, 22.169], [6.617, 9.442, 23.268], [6.597, 0.828, 19.57], [8.53, 7.696, 19.89], [1.363, 5.937, 23.27], [3.204, 8.96, 17.714], [4.817, 2.197, 16.074], [6.998, 10.254, 16.082], [3.809, 8.96, 14.202], [5.327, 5.836, 14.186], [1.425, 4.059, 19.95], [8.341, 8.682, 14.946], [8.573, 10.011, 17.763], [4.91, 0.298, 15.484], [9.892, 10.439, 14.004], [8.886, 5.446, 11.543], [7.654, 5.87, 14.953], [7.991, 3.951, 16.2], [2.765, 2.247, 12.946], [1.376, 0.941, 19.469], [3.919, 7.056, 12.64], [0.99, 3.167, 11.974], [0.153, 0.579, 16.272], [1.23, 7.803, 16.995], [10.206, 4.687, 13.013]]}, "structure_after_r2SCAN": {"cell_angstrom": [10.5, 10.5, 29.0], "elements": "O Si O O Si O O O O O O O Si Si O O Si Si O O Si O O O O O O Si Si O Si Si O Si Si Si O Si O O O Si Si O O O O O Si Si O O Si Si O O O O O O Si O O O O Si O O O O Si O O O O Hf O O Hf O O O O O O O Hf O O O O O O Hf O O O O Hf O O O Hf Hf O O Hf Hf O O O O O O O O Hf O Hf O Hf Hf O Hf O Hf O Hf O Hf Hf O Hf O O Hf O Hf Hf O O Hf O Hf Sm Ca Ca O O O O Sm O O Sm Sm O O O O Ca Ca", "tags": "111010100010011100000100100111111011000101011111000100100001010010110010122222112211112221212122112212111122211111121222122221212111212122211211111111111111111111", "positions_angstrom": [[2.835, 5.441, 10.486], [0.548, 7.715, 13.252], [4.754, 3.752, 10.5], [10.174, 3.996, 5.296], [5.692, 3.729, 11.871], [6.128, 1.006, 5.774], [5.447, 1.324, 10.112], [4.032, 7.667, 8.397], [0.287, 7.834, 7.612], [8.171, 8.088, 7.962], [6.335, 10.504, 12.058], [9.475, 1.37, 5.687], [5.433, 10.312, 6.668], [3.394, 4.15, 9.662], [9.575, 9.24, 9.92], [8.875, 0.671, 11.749], [9.619, 8.668, 8.362], [2.504, 10.096, 6.93], [2.319, 4.42, 5.674], [2.261, 8.677, 6.128], [0.765, 8.012, 6.068], [6.913, 6.923, 10.045], [1.303, 0.606, 6.557], [10.314, 9.224, 5.457], [0.045, 8.97, 12.443], [5.412, 8.695, 6.351], [7.575, 3.194, 5.598], [2.678, 6.768, 11.463], [4.998, 0.106, 11.118], [6.195, 5.263, 12.051], [7.379, 6.304, 11.489], [7.414, 1.179, 12.403], [10.363, 3.98, 9.778], [4.936, 7.294, 7.093], [8.2, 7.377, 14.054], [0.743, 2.762, 10.367], [6.409, 2.52, 7.9], [6.594, 1.3, 8.962], [6.242, 6.45, 7.54], [2.336, 2.905, 9.937], [8.523, 5.543, 8.52], [9.358, 0.36, 10.186], [10.264, 0.127, 6.341], [8.09, 1.08, 9.451], [5.315, 4.719, 15.784], [3.733, 0.341, 12.057], [7.393, 7.513, 12.606], [9.771, 6.844, 13.863], [9.132, 2.937, 6.004], [0.816, 5.0, 5.928], [6.099, 10.469, 8.151], [2.381, 7.992, 10.418], [6.217, 2.586, 6.275], [9.75, 4.507, 8.394], [1.265, 6.538, 12.321], [9.269, 3.171, 7.609], [0.504, 5.069, 7.526], [4.152, 6.164, 6.217], [0.719, 6.55, 5.364], [4.659, 9.32, 10.218], [3.755, 4.588, 6.447], [1.386, 8.263, 14.52], [2.544, 9.824, 8.522], [3.454, 4.271, 8.011], [0.185, 1.285, 9.962], [7.463, 6.754, 8.533], [4.82, 3.35, 13.176], [6.967, 2.668, 11.856], [3.888, 0.28, 6.527], [4.923, 3.544, 5.949], [3.387, 8.738, 9.413], [9.679, 10.195, 7.804], [3.374, 1.114, 19.559], [2.211, 2.864, 21.21], [9.986, 2.856, 21.405], [3.615, 8.105, 21.7], [2.244, 1.107, 23.161], [7.495, 1.108, 23.162], [0.845, 2.578, 15.347], [4.835, 8.349, 15.368], [9.979, 6.352, 21.409], [7.489, 4.607, 23.176], [3.779, 3.087, 17.362], [6.366, 4.362, 18.676], [5.743, 6.769, 18.087], [1.062, 3.312, 17.216], [8.862, 4.603, 21.701], [2.239, 4.604, 23.171], [-0.195, 1.101, 23.22], [9.839, 3.671, 14.726], [2.203, 6.35, 21.213], [2.608, 3.296, 14.72], [7.453, 6.35, 21.215], [7.503, 6.275, 18.939], [7.462, 2.866, 21.215], [9.986, 9.851, 21.402], [8.712, 1.042, 19.616], [3.11, 8.112, 19.513], [0.953, 2.855, 22.793], [7.492, 8.104, 23.166], [3.562, 4.688, 19.486], [5.051, 8.11, 23.23], [4.339, 8.198, 17.261], [9.862, 0.803, 17.894], [0.272, 9.546, 18.397], [8.76, 4.634, 19.637], [3.615, 4.607, 21.7], [6.204, 2.858, 22.797], [4.732, 9.855, 21.409], [3.261, 6.358, 17.386], [1.368, 1.076, 13.92], [8.545, 5.676, 17.318], [5.685, 9.516, 17.8], [6.408, 2.266, 16.108], [8.873, 2.869, 17.634], [-0.199, 8.104, 23.225], [7.412, 2.719, 19.14], [5.055, 1.107, 23.223], [8.867, 8.102, 21.698], [5.048, 4.607, 23.229], [7.157, 9.996, 19.056], [3.621, 1.109, 21.697], [2.24, 8.103, 23.168], [6.199, 6.356, 22.801], [4.736, 2.859, 21.408], [2.375, 2.848, 18.947], [4.729, 6.358, 21.414], [2.131, 10.039, 19.065], [2.21, 9.854, 21.212], [2.158, 6.246, 19.124], [-0.347, 4.577, 18.109], [7.786, 1.123, 13.956], [0.952, 9.851, 22.793], [0.569, 6.435, 17.957], [7.462, 9.854, 21.213], [4.719, 4.942, 17.702], [-0.202, 4.602, 23.227], [8.872, 1.103, 21.695], [6.202, 9.855, 22.795], [6.195, 1.26, 19.18], [8.144, 8.106, 19.441], [0.948, 6.351, 22.797], [2.698, 9.378, 17.227], [4.537, 2.747, 15.459], [6.504, 10.448, 15.663], [3.27, 9.555, 14.059], [5.211, 6.374, 14.088], [1.072, 4.462, 19.495], [8.285, 8.837, 14.752], [8.134, 10.359, 17.351], [4.422, 0.858, 14.886], [9.869, 10.483, 13.87], [8.726, 5.526, 11.394], [7.432, 6.149, 14.748], [7.761, 4.088, 15.772], [2.783, 2.238, 12.686], [1.01, 1.369, 18.945], [3.778, 7.138, 12.54], [0.758, 2.98, 11.95], [-0.088, 0.859, 15.994], [0.588, 8.231, 16.638], [10.166, 4.781, 12.727]]}, "notes_on_the_results": {"known_limit": "Where our DFT code holds a lanthanide's 4f shell in the core, it uses pslibrary's PAW files with an added f projector. That projector was set by agreement with VASP, so a repeat in VASP isn't wholly independent. "}, "run_times": ["melt and quench of 2 cells with the learned potential PET-MAD, 64 runs (162 atoms): 2,143 to 5,808 s each on 4 vCPUs (AMD EPYC, Intel Xeon).", "r²SCAN relaxation in our DFT code, 128 runs (162 atoms): 126 to 911 s each on 16 vCPUs (AMD EPYC, Intel Xeon).", "HSE06 single point in our DFT code, 4 runs (162 atoms): 661 to 1,191 s each on 16 vCPUs (AMD EPYC, Intel Xeon)."]}